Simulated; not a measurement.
{"formula": "AlTe", "space_group": "R3m", "property": "band gap under pressure", "method": {"name": "r²SCAN+rVV10, from cells of slightly less and more volume with the shape and atoms relaxed, at 0 K", "program": "dft", "known_error": "In our tests of r²SCAN on nine mostly stiff crystals without moments, the gap's dE/d ln V was on average 1.0 eV from the measured one and its dE/dP 7 meV per GPa, though a soft crystal's error per GPa can be many times that."}, "notes": ["Its molecules, chains or layers are only weakly bound to one another, so the modulus, and any slope per GPa, is rough.", "The slopes leave out spin–orbit coupling, which can change them.", "The remaining notes are on the crystal's structure and ground state.", "Without spin–orbit coupling, a narrow gap in r²SCAN+rVV10 of a compound of Sb, Te, Hg or Tl can be too wide as well as too narrow."], "caution": "Some of these results are doubtful; see the notes after them.", "structure": {"cell": {"a": 4.082, "c": 26.024}, "sites": [["Al", "3a", 0, 0, 0], ["Al", "3a", 0, 0, 0.0985], ["Te", "3a", 0, 0, 0.2847], ["Te", "3a", 0, 0, 0.4805]], "relaxed_in": "r²SCAN+rVV10", "starting_structure": "a calculated one from the Alexandria database"}, "values": {"gap_slope_with_pressure_meV_per_GPa": -219, "gap_slope_with_log_volume_eV": 4.76, "least_direct_gap_slope_with_log_volume_eV": 0.31, "hydrostatic_bulk_modulus_GPa": 21.7}, "ground_state": {"method": "r²SCAN+rVV10", "program": "dft", "energy_above_hull_meV_per_atom": 2, "band_gap_eV": 1.12, "band_gap_with_spin_orbit_eV": 1.05, "magnetic_order": "none"}, "notes_on_the_results": {"notes": ["With 2% less and more volume (steps of 0.02 in ln V), and the shape and atoms relaxed, the pressure changes by +0.49 and −0.38 GPa, which is a bulk modulus of 21.7 GPa. Each 1% of volume changes a by 0.15% and c by 0.69%.", "The r²SCAN+rVV10 gap changes by −99 meV when squeezed and by +92 meV when stretched, so dE/d ln V is 4.76 eV and dE/dP is −219.0 meV per GPa.", "The least direct gap changes by −8 meV when squeezed and by +4 meV when stretched, so its dE/d ln V is 0.31 eV and its dE/dP is −14.3 meV per GPa. The two sides differ, so that slope is rough.", "A slope of under 1 eV in the volume is within the method's error, so even its sign is unsure."]}, "run_times": {"this_property": ["r²SCAN+rVV10 relaxation in a fixed cell, 5 runs (4 atoms, 392 k-points): from 9 s (1 step) to 18 s (4 steps) on 4 vCPUs (Intel Xeon), summing to 75 s.", "r²SCAN+rVV10 single point with band energies, 3 runs (4 atoms, 100 k-points, bands at 39 k-points): 6 s each on 4 vCPUs (Intel Xeon), summing to 18 s.", "Together these used 6.2 vCPU-minutes."]}}